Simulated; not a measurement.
{"formula": "ZrSe2S", "space_group": "P2_1/m", "property": "band gap under pressure", "method": {"name": "r²SCAN+rVV10, from cells of slightly less and more volume with the shape and atoms relaxed, at 0 K", "program": "dft", "known_error": "In our tests of r²SCAN on nine mostly stiff crystals without moments, the gap's dE/d ln V was on average 1.0 eV from the measured one and its dE/dP 7 meV per GPa, though a soft crystal's error per GPa can be many times that."}, "notes": ["Its molecules, chains or layers are only weakly bound to one another, so the modulus, and any slope per GPa, is rough."], "caution": "The crystal's structure or ground state is in some doubt; see the notes after the results.", "values": {"gap_slope_with_pressure_meV_per_GPa": -125, "gap_slope_with_log_volume_eV": 4.12, "least_direct_gap_slope_with_log_volume_eV": 1.36, "hydrostatic_bulk_modulus_GPa": 32.9}, "structure": {"cell": {"a": 5.341, "b": 3.728, "c": 9.595, "beta": 100.37}, "sites": [["Zr", "2e", 0.2014, 0.25, 0.342], ["Se", "2e", 0.0626, 0.25, 0.8388], ["Se", "2e", 0.7344, 0.25, 0.4454], ["S", "2e", 0.6404, 0.25, 0.8118]], "relaxed_in": "r²SCAN+rVV10", "starting_structure": "a calculated one from the Open Quantum Materials Database"}, "ground_state": {"method": "r²SCAN+rVV10", "program": "dft", "energy_above_hull_meV_per_atom": 45, "band_gap_eV": 0.83, "magnetic_order": "none"}, "notes_on_the_results": {"notes": ["With 2% less and more volume (steps of 0.02 in ln V), and the shape and atoms relaxed, the pressure changes by +0.73 and −0.59 GPa, which is a bulk modulus of 32.9 GPa. Each 1% of volume changes a by 0.24%, b by 0.14% and c by 0.64%, and the angles too.", "The r²SCAN+rVV10 gap changes by −84 meV when squeezed and by +81 meV when stretched, so dE/d ln V is 4.12 eV and dE/dP is −125.2 meV per GPa.", "The least direct gap changes by −25 meV when squeezed and by +30 meV when stretched, so its dE/d ln V is 1.36 eV and its dE/dP is −41.3 meV per GPa.", "The remaining notes are on the crystal's structure and ground state.", "The crystal lies 45 meV per atom above another structure of this formula, one from OQMD in space group P2_1/m too but with its atoms arranged differently.", "At its size, the gap in r²SCAN+rVV10 is typically 20 to 40% too narrow, by our tests, and can be under half the real one."]}, "run_times": {"this_property": ["r²SCAN+rVV10 relaxation in a fixed cell, 9 runs (8 atoms, 210 k-points): from 6 s (2 steps) to 24 s (5 steps) on 16 vCPUs, summing to 1.7 min.", "r²SCAN+rVV10 single point with band energies, 3 runs (8 atoms, 126 k-points): from 5 s to 6 s (both of those: bands at 73 k-points) on 16 vCPUs (AMD EPYC), summing to 16 s.", "Together these used 31 vCPU-minutes."]}}